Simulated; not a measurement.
{"formula": "Ag2HgSnS4", "space_group": "I-42m", "property": "Pockels effect", "method": {"name": "r²SCAN perturbation theory for χ⁽²⁾, the Raman tensors and the Born charges, and r²SCAN+rVV10 finite displacements for the vibrations at Γ, in a clamped cell at 0 K and at low optical frequency", "program": "The DFT code, with our own scripts for combining those by Veithen, Gonze and Ghosez's formula", "known_error": "The error of these figures isn't known, since our tests against measurement counted no such run."}, "notes": ["A direction in square brackets is a lattice vector's.", "The values leave out spin–orbit coupling.", "The remaining notes are on the crystal's structure and ground state.", "The ground state's two gaps alone don't show whether spin–orbit coupling has inverted the bands.", "r²SCAN+rVV10 puts Cu's and Ag's filled d levels too high, so such a compound's gap is typically 0.6 to 1.1 eV too narrow, and can close."], "caution": "Some of these results are doubtful; see the notes after them.", "structure": {"cell": {"a": 5.721, "c": 11.885}, "sites": [["Ag", "4d", 0, 0.5, 0.25], ["Hg", "2a", 0, 0, 0], ["Sn", "2b", 0, 0, 0.5], ["S", "8i", 0.2385, 0.2385, 0.3772]], "relaxed_in": "r²SCAN+rVV10", "starting_structure": "a calculated one from the Alexandria database"}, "values": {"largest_r_pm_per_V": null, "largest_n3r_pm_per_V": null, "largest_n3r_over_the_permittivity_along_the_field_pm_per_V": null}, "ground_state": {"method": "r²SCAN+rVV10", "program": "dft", "energy_above_hull_meV_per_atom": 21, "magnetic_order": "none"}, "notes_on_the_results": {"notes": ["This run failed a check, so its figures are only in these notes, as calculated, and aren't given as values. In r²SCAN+rVV10 the gap is only 0.27 eV, which is too small for us to rely on a response of third order. In r²SCAN+rVV10 the least direct gap is only 0.27 eV, which is too small for us to rely on a response of third order. In r²SCAN+rVV10 the least direct gap is only 0.27 eV, which is too small for us to rely on the response to a field.", "The electrons' response keeps r²SCAN's own gap, which is about 0.3 eV on its k-mesh, though a mesh can miss the band edges. The cell is clamped, as above its acoustic resonances, so the part that a piezoelectric strain adds is left out.", "r in pm/V, with its electrons' and its ions' parts in brackets, and x, y and z along a, b and c: r₆₃ = +7.14 (+0.38, +6.76), r₄₁ = +3.73 (+0.40, +3.32), and symmetry gives the rest.", "The largest coefficient for any polarisation of the light and direction of the field is 7.14 pm/V, for light polarised along [110] and a field along c. The clamped permittivity along that field is 11.3.", "Of that coefficient, taken as positive, the electrons give +0.38 pm/V and the ions +6.76. The ions' largest parts come from the vibrations at 232 cm⁻¹ (+2.43 pm/V, with its kinetic energy 85% on S), 40 cm⁻¹ (+2.23 pm/V, with 59% on Hg and 28% on Sn) and 121 cm⁻¹ (+1.51 pm/V, with 62% on Ag and 25% on Sn).", "The electrons' refractive index n at low frequency is 2.988 for light polarised across c and 2.915 along it. A field E changes the refractive index n by −n³rE/2.", "The product n³r reaches 191 pm/V, for about the same light and field as r.", "The ratio of n³r to the clamped permittivity along the field reaches 16.9 pm/V, for about the same light and field as r.", "The k-points, the basis and the real-space grids leave an error of up to about 8% of the largest entry of χ⁽²⁾ or of the Raman tensors. That is the program's own bound, whose part from the k-points was 2 to 25 times the true error in our tests."]}, "run_times": {"this_property": ["r²SCAN DFPT Raman tensors and χ⁽²⁾ with their ground state (8 atoms, 4×4×4 k-mesh, 1,200-point k-mesh for the field's response in a reduced basis): 92 min on 16 vCPUs (Intel Xeon).", "r²SCAN+rVV10 finite-difference Γ-point phonons with their ground state, 2 runs (8 atoms): 2.5 min (200 k-points) and 7.0 min (864 k-points) on 16 vCPUs (Intel Xeon).", "r²SCAN DFPT permittivity and Born charges with their ground state, 2 runs (8 atoms): 33 min (200 k-points, 4,992-point k-mesh for the field's response in a reduced basis) and 2.6 h (864 k-points, 10,672-point k-mesh for the field's response in a reduced basis) on 32 vCPUs (Intel Xeon).", "Together these used 128 vCPU-hours."]}}